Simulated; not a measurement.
{"formula": "MnSnWO6", "space_group": "P-31c", "property": "band gap and magnetic moments under pressure", "method": {"name": "r²SCAN+U (U = 1.7 eV on Mn and 3 eV on W), from cells of slightly less and more volume with the shape and atoms relaxed, at 0 K", "program": "dft", "known_error": "In our tests of r²SCAN on nine mostly stiff crystals without moments, the gap's dE/d ln V was on average 1.0 eV from the measured one and its dE/dP 7 meV per GPa, though a soft crystal's error per GPa can be many times that, and those tests say nothing of a magnet's slopes."}, "notes": ["The slopes leave out spin–orbit coupling, which can change them.", "The remaining notes are on the crystal's structure and ground state.", "In our tests on oxides of divalent Mn or Ni, the gap in r²SCAN with a U was mostly too narrow, by up to 1.8 eV.", "r²SCAN+U can choose the wrong magnetic order, or give one to a crystal that really has none."], "structure": {"cell": {"a": 5.237, "c": 9.179}, "sites": [["Mn", "2b", 0, 0, 0], ["Sn", "2c", "1/3", "2/3", 0.25], ["W", "2d", "2/3", "1/3", 0.25], ["O", "12i", 0.0192, 0.367, 0.6341]], "relaxed_in": "r²SCAN+U (U = 1.7 eV on Mn and 3 eV on W)", "starting_structure": "a calculated one from the Alexandria database"}, "values": {"gap_slope_with_pressure_meV_per_GPa": -53.8, "gap_slope_with_log_volume_eV": 6.13, "least_direct_gap_slope_with_log_volume_eV": 6.76, "log_moment_slope_with_log_volume": 0.11, "hydrostatic_bulk_modulus_GPa": 114}, "ground_state": {"method": "r²SCAN+U", "program": "dft", "energy_above_hull_meV_per_atom": 155, "band_gap_eV": 2.07, "band_gap_with_spin_orbit_eV": 2.04, "magnetic_order": "antiferromagnetic"}, "notes_on_the_results": {"notes": ["With 2% less and more volume (steps of 0.02 in ln V), and the shape and atoms relaxed, in the same magnetic order, the pressure changes by +2.40 and −2.15 GPa, which is a bulk modulus of 114 GPa. Each 1% of volume changes a by 0.17% and c by 0.67%.", "The r²SCAN+U gap changes by −123 meV when squeezed and by +122 meV when stretched, so dE/d ln V is 6.13 eV and dE/dP is −53.8 meV per GPa.", "The least direct gap changes by −136 meV when squeezed and by +135 meV when stretched, so its dE/d ln V is 6.76 eV and its dE/dP is −59.4 meV per GPa.", "The integral of the spin density's size, which is 0.55 μB per atom, changes by −0.22% when squeezed and by +0.20% when stretched, so d ln m/d ln V is 0.11."]}, "run_times": {"this_property": ["r²SCAN+U relaxation in a fixed cell, 5 runs (18 atoms, 196 k-points, spin-polarised): from 15 s (2 steps) to 31 s (4 steps) on 16 vCPUs, summing to 1.8 min.", "r²SCAN+U single point with band energies, 3 runs (18 atoms, 196 k-points, spin-polarised): from 11 s (bands at 32 k-points) to 17 s (bands at 22 k-points) on 16 vCPUs (Intel Xeon), summing to 44 s.", "Together these used 41 vCPU-minutes."]}}